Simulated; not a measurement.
{"conductor": "RuAl (CsCl type)", "space_group": "Pm-3m (221)", "shape": "a free-standing (110) film", "atoms_in_the_bare_cut's_repeat": "Al3Ru3", "nominal_thickness_nm_at_r²SCAN's_lattice": 0.63, "series": ["The (110) films of RuAl (CsCl type)", "Conductors' bare films of about 0.7 nm in thickness"], "about": "The ballistic conductance counts the channels that are open along the current, with the atoms at rest. It's the most that this perfect periodic structure could pass, with ideal contacts, and isn't a resistivity: a real line conducts far less once it's longer than a mean free path, and roughness can scatter its surface's states most.", "method": "Plane-wave PAW DFT in VASP, in r²SCAN, PBEsol, RPBE and PBEsol+SOC, at 450 eV, with the datasets Al and Ru_pv, about 15 Å of vacuum and no dipole correction. The structure is r²SCAN's, and in PBEsol and RPBE it's scaled evenly to that method's own bulk volume, without being relaxed again. PBEsol+SOC adds spin–orbit coupling to PBEsol's converged potential, without further self-consistency. The self-consistent run, which gives the work function, has a Gaussian smearing of 0.06 eV, and k-points that span 60 Å or more. In its fixed potential we took the bands and their slopes at 1376 k-points in r²SCAN, on a mesh that is 3 times as fine near the Fermi level. Our own script then continued each level linearly across its cell of that mesh, found the chemical potential at 300 K, and averaged the number of open channels over the electrons' energies. The bulk's values are calculated likewise, along the same direction. The nominal thickness is that of a layer that holds the conductor's atoms at the bulk's mean volume for an atom. The excess energy is at 0 K, over as much of the bulk crystal as its atoms make. 1 fΩ m² is 10⁻¹⁵ Ω m², and one quantum is 77.5 µS.", "structure_found_by": "It's a flat cut through the crystal. It keeps r²SCAN's bulk lattice along its plane, in the shortest repeat. PBEsol relaxed all its atoms, both as cut and from a shaken start with no symmetry. The shaken one ended no lower, to within 4 meV, so r²SCAN then relaxed the other. Longer repeats and other packings weren't searched, so it needn't be the lowest form, and a real film might reconstruct or break up. r²SCAN's relaxation has 0.1 eV of smearing, and k-points that span 40 Å or more. With those it also tried a start with parallel moments and one with mixed signs. No moment of 0.1 μB stayed that lowers the cell by 3 meV, so the final runs start with no spin.", "tests": "Our sums gave free electrons' exact conductance within 1% in one, two and three dimensions, but they can miscount at a node or a small gap, usually upwards, unless the mesh there is very fine. Several metals' bulk conductances are within about 1% of those that a second code, our DFT code, gave by another method, and CoSi's and CuAl2's within 3%. A finer mesh moved most tested bulks' by at most about 1%. In seven films, of Cu, Ru, Mo, NiAl, MoP, CoSi and NbAs, a cutoff of 600 eV, 5 Å more vacuum, denser k-points or a finer mesh for the bands moved r²SCAN's conductance by at most 1.1%, its excess energy by 0.4% and its work function by 0.03 eV (0.7%). ", "lab_check": "The conductance hasn't been checked against measurements. The work functions missed our check, on 24 clean faces of ten elements, in films of 1.5 nm or more, against Derry, Kern and Worth's recommended values (as arXiv:1902.07811 quotes them). On average r²SCAN's were 0.28 eV (5.9%) off, PBEsol's 0.20 eV (4.2%) and RPBE's 0.41 eV (8.7%), mostly too low, where our mark was 5%. Their changes between faces were 38 to 43% off, against a mark of 35%, though about 89% had the right sign.", "results": {"r²SCAN": {"ballistic_conductance_along": {"[001]": {"in_quanta_of_2e2_over_h_per_nm_of_width": 8.34, "per_area_of_the_cross_section_per_fOhm_m2": 1.02, "the_bulk's_per_fOhm_m2": 1.27, "over_the_bulk's": 0.806, "quanta_with_the_chemical_potential_shifted_by_eV": {"-0.2": 8.6, "-0.1": 7.91, "+0.1": 8.99, "+0.2": 7.4}, "conductivity_over_the_bulk's_if_all_states_had_one_lifetime": 0.597}, "[1-10]": {"in_quanta_of_2e2_over_h_per_nm_of_width": 6.94, "per_area_of_the_cross_section_per_fOhm_m2": 0.849, "the_bulk's_per_fOhm_m2": 1.36, "over_the_bulk's": 0.624, "quanta_with_the_chemical_potential_shifted_by_eV": {"-0.2": 6.94, "-0.1": 6.71, "+0.1": 7.25, "+0.2": 6.86}, "conductivity_over_the_bulk's_if_all_states_had_one_lifetime": 0.512}}, "density_of_states_at_the_chemical_potential_per_eV_and_atom_of_the_conductor": 0.775, "the_bulk's_density_of_states": 0.773, "work_function_eV": 4.77, "excess_energy_eV_per_atom": 0.632, "excess_energy_per_nominal_surface_J_m2": 2.41}, "PBEsol": {"lengths_scaled_by": 0.9978, "ballistic_conductance_along": {"[001]": {"in_quanta_of_2e2_over_h_per_nm_of_width": 8.79, "per_area_of_the_cross_section_per_fOhm_m2": 1.08, "the_bulk's_per_fOhm_m2": 1.28, "over_the_bulk's": 0.843, "quanta_with_the_chemical_potential_shifted_by_eV": {"-0.2": 9.33, "-0.1": 8.54, "+0.1": 9.09, "+0.2": 7.83}, "conductivity_over_the_bulk's_if_all_states_had_one_lifetime": 0.597}, "[1-10]": {"in_quanta_of_2e2_over_h_per_nm_of_width": 7.4, "per_area_of_the_cross_section_per_fOhm_m2": 0.908, "the_bulk's_per_fOhm_m2": 1.37, "over_the_bulk's": 0.662, "quanta_with_the_chemical_potential_shifted_by_eV": {"-0.2": 7.43, "-0.1": 7.31, "+0.1": 7.41, "+0.2": 7.09}, "conductivity_over_the_bulk's_if_all_states_had_one_lifetime": 0.501}}, "density_of_states_at_the_chemical_potential_per_eV_and_atom_of_the_conductor": 0.941, "the_bulk's_density_of_states": 0.794, "work_function_eV": 4.81, "excess_energy_eV_per_atom": 0.657, "excess_energy_per_nominal_surface_J_m2": 2.52}, "RPBE": {"lengths_scaled_by": 1.0125, "ballistic_conductance_along": {"[001]": {"in_quanta_of_2e2_over_h_per_nm_of_width": 8.6, "per_area_of_the_cross_section_per_fOhm_m2": 1.04, "the_bulk's_per_fOhm_m2": 1.24, "over_the_bulk's": 0.839, "quanta_with_the_chemical_potential_shifted_by_eV": {"-0.2": 9.25, "-0.1": 8.3, "+0.1": 8.87, "+0.2": 7.23}, "conductivity_over_the_bulk's_if_all_states_had_one_lifetime": 0.592}, "[1-10]": {"in_quanta_of_2e2_over_h_per_nm_of_width": 7.18, "per_area_of_the_cross_section_per_fOhm_m2": 0.868, "the_bulk's_per_fOhm_m2": 1.33, "over_the_bulk's": 0.654, "quanta_with_the_chemical_potential_shifted_by_eV": {"-0.2": 7.32, "-0.1": 7.11, "+0.1": 7.23, "+0.2": 6.86}, "conductivity_over_the_bulk's_if_all_states_had_one_lifetime": 0.505}}, "density_of_states_at_the_chemical_potential_per_eV_and_atom_of_the_conductor": 0.968, "the_bulk's_density_of_states": 0.855, "work_function_eV": 4.58, "excess_energy_eV_per_atom": 0.55, "excess_energy_per_nominal_surface_J_m2": 2.05}, "PBEsol+SOC": {"lengths_scaled_by": 0.9978, "ballistic_conductance_along": {"[001]": {"in_quanta_of_2e2_over_h_per_nm_of_width": 8.5, "per_area_of_the_cross_section_per_fOhm_m2": 1.04, "the_bulk's_per_fOhm_m2": 1.26, "over_the_bulk's": 0.824, "quanta_with_the_chemical_potential_shifted_by_eV": {"-0.2": 9.34, "-0.1": 8.78, "+0.1": 8.7, "+0.2": 7.6}, "conductivity_over_the_bulk's_if_all_states_had_one_lifetime": 0.583}, "[1-10]": {"in_quanta_of_2e2_over_h_per_nm_of_width": 6.51, "per_area_of_the_cross_section_per_fOhm_m2": 0.798, "the_bulk's_per_fOhm_m2": 1.34, "over_the_bulk's": 0.597, "quanta_with_the_chemical_potential_shifted_by_eV": {"-0.2": 6.94, "-0.1": 6.98, "+0.1": 6.66, "+0.2": 6.37}, "conductivity_over_the_bulk's_if_all_states_had_one_lifetime": 0.457}}, "density_of_states_at_the_chemical_potential_per_eV_and_atom_of_the_conductor": 0.885, "the_bulk's_density_of_states": 0.787}}, "agreement_on_the_conductance_per_area": {"[001]": {"range_across_methods_as_percent_of_their_mean": 6, "it_is": "below the bulk's in every method"}, "[1-10]": {"range_across_methods_as_percent_of_their_mean": 13, "it_is": "below the bulk's in every method"}}, "inside_the_film": {"about": "In r²SCAN. The shares of the conductance along [001] weigh each state by its projections on the atoms' spheres, which favour d orbitals.", "layers": 3, "spacings_of_the_top_layers_in_the_bulk_and_here_A": [[2.109, 2.084], [2.109, 2.084]], "percent_of_the_conductance_by_layer_from_the_top": [["AlRu", 33.4], ["AlRu", 33.3], ["AlRu", 33.4]]}, "structure_in_r²SCAN": {"repeat_A": [[2.983, 0.0, 0.0], [0.0, 4.2186, 0.0]], "currents'_directions": {"[001]": [1.0, 0.0, 0.0], "[1-10]": [0.0, 1.0, 0.0]}, "atoms_A": [["Al", 1.492, 2.109, 7.528], ["Ru", 0.0, 0.0, 7.505], ["Al", 1.492, 0.0, 9.6], ["Ru", 0.0, 2.109, 9.6], ["Al", 1.492, 2.109, 11.672], ["Ru", 0.0, 0.0, 11.695]]}, "run_times": ["r²SCAN relaxation of a bulk crystal, in VASP (2 atoms): 20 s on 16 vCPUs (AMD EPYC).", "r²SCAN bands of a bulk crystal, in VASP (2 atoms): 431 s on 16 vCPUs (Intel Xeon).", "PBEsol relaxation of a bulk crystal, in VASP, 2 runs (2 atoms): 6 to 12 s each on 16 vCPUs (AMD EPYC, Intel Xeon).", "PBEsol bands of a bulk crystal, in VASP (2 atoms): 132 s on 16 vCPUs (Intel Xeon).", "RPBE relaxation of a bulk crystal, in VASP, 2 runs (2 atoms): 7 to 16 s each on 16 vCPUs (AMD EPYC).", "RPBE bands of a bulk crystal, in VASP (2 atoms): 176 s on 16 vCPUs (Intel Xeon).", "PBEsol bands with spin–orbit coupling of a bulk crystal, in VASP (2 atoms): 924 s on 16 vCPUs (AMD EPYC).", "PBEsol relaxation of a film, in VASP, 2 runs (6 atoms): 59 to 137 s each on 16 vCPUs (AMD EPYC).", "r²SCAN relaxation of a film, in VASP (6 atoms): 304 s on 16 vCPUs (AMD EPYC).", "r²SCAN single point of a film, in VASP, 2 runs (6 atoms): 277 to 394 s each on 16 vCPUs (AMD EPYC).", "r²SCAN bands of a film, in VASP (6 atoms): 3,534 s on 16 vCPUs (AMD EPYC).", "r²SCAN single point of a bulk crystal, in VASP (2 atoms): 220 s on 16 vCPUs (AMD EPYC).", "PBEsol bands of a film, in VASP (6 atoms): 1,312 s on 16 vCPUs (AMD EPYC).", "PBEsol single point of a bulk crystal, in VASP (2 atoms): 42 s on 16 vCPUs (AMD EPYC).", "RPBE bands of a film, in VASP (6 atoms): 1,007 s on 16 vCPUs (AMD EPYC).", "RPBE single point of a bulk crystal, in VASP (2 atoms): 80 s on 16 vCPUs (AMD EPYC).", "PBEsol bands with spin–orbit coupling of a film, in VASP (6 atoms): 5,851 s on 16 vCPUs (Intel Xeon)."]}